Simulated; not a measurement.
{"formula": "Ba4PtGa3", "space_group": "Pmm2", "property": "electron–phonon coupling and superconductivity", "method": {"name": "Harmonic phonons and their coupling to the electrons by linear response in r²SCAN, without spin–orbit coupling, and then the isotropic Eliashberg equations, with an assumed μ* of 0.13, the conventional value (arXiv:cond-mat/9604124), which we take at the phonons' root mean square energy", "program": "dft", "known_error": "In our tests on 39 superconductors it gave 0.3 to 5.5 times the measured transition temperature, and typically 1.3 times, on 20 its λ was typically 1.5 times the value inferred from experiment, and a few metals that hardly superconduct, or don't, got transitions of up to 12 K."}, "notes": ["The mesh of phonons stands for a supercell 12 Å wide. The electrons' smearing of 0.4 eV, with which the phonons were calculated, can hide a weak charge-density wave. For the sums over the Fermi surface, the phonons and their coupling were interpolated onto a much denser mesh.", "Spin–orbit coupling is left out, which may matter with Pt.", "Our own script gets the gap at 0 K, which is Δ and not 2Δ, from the isotropic transition by Mitrović's fit, the coherence length from that gap, and the penetration depth from λ and the plasma energy, as means over directions for a crystal without defects."], "structure": {"cell": {"a": 4.499, "b": 5.187, "c": 11.531}, "sites": [["Ba", "1a", 0, 0, 0], ["Ba", "1b", 0, 0.5, 0.4815], ["Ba", "1c", 0.5, 0, 0.7017], ["Ba", "1d", 0.5, 0.5, 0.1966], ["Pt", "1a", 0, 0, 0.2908], ["Ga", "1b", 0, 0.5, 0.7937], ["Ga", "1c", 0.5, 0, 0.3865], ["Ga", "1d", 0.5, 0.5, 0.8993]], "relaxed_in": "r²SCAN", "starting_structure": "a calculated one from the Alexandria database"}, "values": {"electron_phonon_coupling_lambda": 1.1, "lambda_by_the_element_that_moves": {"Ba": 0.62, "Pt": 0.19, "Ga": 0.3}, "three_lowest_branches_share_of_lambda_percent": 26, "most_strongly_coupled_share_of_the_zone_that_gives_half_of_lambda_percent": 39, "superconducting_temperature_K": 5.1, "superconducting_temperature_at_other_mu_star_K": {"0.10": 6.0, "0.16": 4.2}, "superconducting_temperature_anisotropic_K": 5.2, "superconducting_temperature_by_mcmillans_formula_K": 5.1, "superconducting_temperature_by_allen_and_dynes_formula_K": 5.5, "superconducting_gap_meV": 0.86, "gap_spread_percent": 27, "london_penetration_depth_nm": 120, "coherence_length_nm": 32, "sommerfeld_coefficient_with_phonon_enhancement_mJ_per_K2_per_mol_of_formula_units": 38, "states_of_both_spins_at_fermi_level_per_eV_per_atom": 0.97, "plasma_energy_eV": 2.4, "root_mean_square_fermi_speed_1e6_m_per_s": 0.28, "coupling_weighted_logarithmic_mean_phonon_energy_meV": 6.3, "coupling_weighted_root_mean_square_phonon_energy_meV": 8.4, "lambda_times_mean_square_phonon_energy_meV2": 78, "phonon_energy_below_which_half_of_lambda_lies_meV": 6.1, "highest_phonon_energy_meV": 24}, "ground_state": {"method": "r²SCAN", "program": "dft", "energy_above_hull_meV_per_atom": 44, "magnetic_order": "none"}, "notes_on_the_results": {"notes": ["The anisotropic transition temperature is from equations that let the gap vary over the Fermi surface, and follow the density of states away from the Fermi level. At a quarter of that temperature, the middle 90% of the states at the Fermi level have gaps of 0.76 to 1.00 meV, a spread of 27% of their mean.", "With an eighth of the points on the mesh for the Fermi surface, λ comes out within 1%, and the transition within 0.1 K. The density of states on the mesh for the Fermi surface is 4% above the converged one, so λ is probably about as much too high. The figure that is given for the states at the Fermi level is the converged one, and not the mesh's. The phonons' own mesh wasn't refined. The phonons were calculated directly at none of the wavevectors that would double the primitive cell, so an instability there could be missed."]}, "run_times": {"this_property": ["r²SCAN single point, 2 runs (8 atoms): 14 s (40 k-points) and 42 s (336 k-points) on 4 vCPUs (Intel Xeon).", "r²SCAN relaxation (8 atoms, 168 k-points, 5 steps): 32 s on 16 vCPUs (Intel Xeon).", "r²SCAN DFPT electron–phonon coupling with its ground state, Boltzmann resistivity and Eliashberg equations (8 atoms, 243 k-points, 9-point q-mesh, 4,608-point fine k- and q-mesh): 24 min on 60 vCPUs (Intel Xeon).", "Together these used 25 vCPU-hours."]}}